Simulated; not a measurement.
{"series": "CH3C(CH)OH* → CH2C(CH)OH* + H*, on the clean faces of conductors", "what_changes": "the face", "about": "These values are gathered from the members' own records, and the series may have further members that aren't given here. A pair of members is compared in the methods that have both. The methods disagree on it if two put it in opposite orders, each by more than any stated margin, and it's otherwise too close to tell if one is within that margin. Signs are counted likewise. A percentage is null where the mean size is within the margin. Agreement between methods doesn't show that they're right.", "quantities": [{"quantity": "the reaction's energy, in eV", "methods_and_checks": ["Plane-wave PAW DFT. rev-vdW-DF2 made the structures and vibrations, from starts that learned potentials proposed, and r²SCAN+rVV10, optB88-vdW and RPBE are single points on those structures. optB88-vdW is close kin to rev-vdW-DF2, so their agreement shows little, and RPBE has no dispersion, so it binds large fragments too weakly. A star marks what is adsorbed. Each fragment is alone in its cell on a clean face, where a film that grows is crowded and rough. Energies are electronic, with no zero-point energy unless they say so. Against 9 binding energies of H, O and small molecules on Ru, Rh and Ir, derived from measurements, the mean absolute error was 0.33 eV (29% of the mean size) in rev-vdW-DF2, 0.49 (43%) in r²SCAN+rVV10, 0.33 (29%) in optB88-vdW and 0.29 (25%) in RPBE. In rev-vdW-DF2, all of them were too strong. RPBE's error is mostly that of NH₃ and two alkanes, which it binds too weakly or not at all. In rev-vdW-DF2, 7 differences between them of over 0.2 eV (0.61 on average) were 25% off, and 100% had the right sign. So rev-vdW-DF2 missed our pass mark (0.2 eV and 25%, with differences under 50% off and 85% right in sign). Trends between faces are barely tested. No measured case had a halogen, a precursor or a large ligand, or was on Mo or a compound."], "members": [{"member": "Cu(111)", "rev-vdW-DF2": 0.63, "r²SCAN+rVV10": 0.38, "optB88-vdW": 0.73, "RPBE": 1.0}, {"member": "Ni(111)", "rev-vdW-DF2": -0.13, "r²SCAN+rVV10": -0.21, "optB88-vdW": -0.02, "RPBE": 0.23}, {"member": "Pt(111)", "rev-vdW-DF2": -0.01, "r²SCAN+rVV10": -0.13, "optB88-vdW": 0.1, "RPBE": 0.18}, {"member": "Rh(111)", "rev-vdW-DF2": -0.16, "r²SCAN+rVV10": -0.18, "optB88-vdW": -0.08, "RPBE": -0.08}, {"member": "Ru(0001)", "rev-vdW-DF2": -0.19, "r²SCAN+rVV10": -0.25, "optB88-vdW": -0.06, "RPBE": -0.06}, {"member": "Ru(10-11)", "rev-vdW-DF2": -0.39, "r²SCAN+rVV10": -0.5, "optB88-vdW": -0.24, "RPBE": -0.25}, {"member": "Ru(10-15)", "rev-vdW-DF2": -0.28, "r²SCAN+rVV10": -0.37, "optB88-vdW": -0.19, "RPBE": 0.09}], "agreement": {"margin": 0.05, "all methods but RPBE": {"on_each_member's_sign": {"agree": 5, "disagree": 1, "too_close_to_tell": 1}, "on_each_pair's_order": {"agree": 16, "disagree": 0, "too_close_to_tell": 5}}, "all methods": {"on_each_member's_sign": {"agree": 4, "disagree": 3}, "on_each_pair's_order": {"agree": 13, "disagree": 2, "too_close_to_tell": 6}}, "r²SCAN+rVV10 against rev-vdW-DF2": {"on_each_member's_sign": {"agree": 6, "disagree": 0, "too_close_to_tell": 1}, "on_each_pair's_order": {"agree": 17, "disagree": 0, "too_close_to_tell": 4}, "mean_difference": -0.104, "mean_absolute_difference_as_percent_of_the_mean_size": 40.8, "mean_absolute_difference_in_changes_between_members_as_percent_of_their_mean_size": 23.0}, "optB88-vdW against rev-vdW-DF2": {"on_each_member's_sign": {"agree": 5, "disagree": 0, "too_close_to_tell": 2}, "on_each_pair's_order": {"agree": 17, "disagree": 0, "too_close_to_tell": 4}, "mean_difference": 0.11, "mean_absolute_difference_as_percent_of_the_mean_size": 43.0, "mean_absolute_difference_in_changes_between_members_as_percent_of_their_mean_size": 8.2}, "RPBE against rev-vdW-DF2": {"on_each_member's_sign": {"agree": 4, "disagree": 2, "too_close_to_tell": 1}, "on_each_pair's_order": {"agree": 16, "disagree": 2, "too_close_to_tell": 3}, "mean_difference": 0.234, "mean_absolute_difference_as_percent_of_the_mean_size": 91.6, "mean_absolute_difference_in_changes_between_members_as_percent_of_their_mean_size": 42.9}}}, {"quantity": "the barrier, as the rise from the reactants to the highest of them, the top and the products, in eV", "methods_and_checks": ["Plane-wave PAW DFT. rev-vdW-DF2 made the structures and vibrations, from starts that learned potentials proposed, and r²SCAN+rVV10, optB88-vdW and RPBE are single points on those structures. optB88-vdW is close kin to rev-vdW-DF2, so their agreement shows little, and RPBE has no dispersion, so it binds large fragments too weakly. A star marks what is adsorbed. Each fragment is alone in its cell on a clean face, where a film that grows is crowded and rough. Energies are electronic, with no zero-point energy unless they say so. Against 15 barriers of small molecules on Ru, Rh, Ir and NiAl, derived from measurements (three are those of functionals that match molecular beams, one of them RPBE), the mean absolute error was 0.41 eV (46% of the mean size) in rev-vdW-DF2, 0.50 (55%) in r²SCAN+rVV10, 0.35 (39%) in optB88-vdW and 0.16 (18%) in RPBE. On average rev-vdW-DF2 put the 7 from the gas 0.56 eV (77%) too low, the 5 splittings on the surface 0.29 eV (31%) too low and the 3 recombinations 0.28 eV (22%) too high. In rev-vdW-DF2, 29 differences between them of over 0.2 eV (0.87 on average) were 58% off, and 86% had the right sign. So rev-vdW-DF2 missed our pass mark (0.2 eV and 25%, with differences under 50% off and 85% right in sign). RPBE met it. Trends between faces are barely tested. No measured case had a halogen, a precursor or a large ligand, or was on Mo or a silicide."], "members": [{"member": "Cu(111)", "rev-vdW-DF2": 1.33, "r²SCAN+rVV10": 1.25, "optB88-vdW": 1.42, "RPBE": 1.65}, {"member": "Ni(111)", "rev-vdW-DF2": 0.65, "r²SCAN+rVV10": 0.71, "optB88-vdW": 0.75, "RPBE": 0.93}, {"member": "Pt(111)", "rev-vdW-DF2": 0.89, "r²SCAN+rVV10": 0.84, "optB88-vdW": 1.01, "RPBE": 1.06}, {"member": "Rh(111)", "rev-vdW-DF2": 0.57, "r²SCAN+rVV10": 0.62, "optB88-vdW": 0.64, "RPBE": 0.62}, {"member": "Ru(0001)", "rev-vdW-DF2": 0.69, "r²SCAN+rVV10": 0.74, "optB88-vdW": 0.76, "RPBE": 0.71}, {"member": "Ru(10-11)", "rev-vdW-DF2": 0.6, "r²SCAN+rVV10": 0.63, "optB88-vdW": 0.64, "RPBE": 0.76}, {"member": "Ru(10-15)", "rev-vdW-DF2": 0.52, "r²SCAN+rVV10": 0.47, "optB88-vdW": 0.73, "RPBE": 0.9}], "agreement": {"margin": 0.05, "all methods but RPBE": {"on_each_member's_sign": {"agree": 7, "disagree": 0}, "on_each_pair's_order": {"agree": 14, "disagree": 2, "too_close_to_tell": 5}}, "all methods": {"on_each_member's_sign": {"agree": 7, "disagree": 0}, "on_each_pair's_order": {"agree": 13, "disagree": 3, "too_close_to_tell": 5}}, "r²SCAN+rVV10 against rev-vdW-DF2": {"on_each_member's_sign": {"agree": 7, "disagree": 0}, "on_each_pair's_order": {"agree": 17, "disagree": 0, "too_close_to_tell": 4}, "mean_difference": 0.00143, "mean_absolute_difference_as_percent_of_the_mean_size": 7.0, "mean_absolute_difference_in_changes_between_members_as_percent_of_their_mean_size": 22.8}, "optB88-vdW against rev-vdW-DF2": {"on_each_member's_sign": {"agree": 7, "disagree": 0}, "on_each_pair's_order": {"agree": 14, "disagree": 1, "too_close_to_tell": 6}, "mean_difference": 0.1, "mean_absolute_difference_as_percent_of_the_mean_size": 13.3, "mean_absolute_difference_in_changes_between_members_as_percent_of_their_mean_size": 20.3}, "RPBE against rev-vdW-DF2": {"on_each_member's_sign": {"agree": 7, "disagree": 0}, "on_each_pair's_order": {"agree": 13, "disagree": 2, "too_close_to_tell": 6}, "mean_difference": 0.197, "mean_absolute_difference_as_percent_of_the_mean_size": 26.3, "mean_absolute_difference_in_changes_between_members_as_percent_of_their_mean_size": 55.1}}}]}